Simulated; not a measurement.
{"formula": "CaRhF6", "space_group": "R-3", "property": "magnetic ordering temperature, exchange couplings and magnons", "method": {"name": "r²SCAN fit to collinear orders' energies, with a classical Monte Carlo", "program": "The DFT code and UppASD 6.0.2", "known_error": "On insulators in our tests, it came within a quarter of the measured ordering temperature for 8 of 17, and was mostly too high."}, "notes": ["These values belong to the calculated collinear order, which may well not be the real one, and another order would have others.", "The couplings are from the energies of collinear orders, with the relaxed crystal held. 18 runs were made, in cells of up to 32 atoms. The k-meshes have 45 to 98 points.", "The Curie–Weiss temperature is much rougher than an ordering temperature, and can have the wrong sign where couplings compete.", "A coupling's neighbours are the number of such pairs that an atom of its first site has, on average.", "With the same couplings, quantum spins S would have mean-field and Curie–Weiss temperatures (S + 1)/S times as large as these classical ones.", "The remaining notes are on the crystal's structure and ground state.", "r²SCAN can choose the wrong magnetic order, or give one to a crystal that really has none."], "caution": "The crystal's structure or ground state is in some doubt; see the notes after the results.", "values": {"curie_temperature_K": 1.9, "mean_field_temperature_K": 2.5, "curie_weiss_temperature_K": 2.5, "model_keeps_the_order": true, "magnon_bandwidth_meV": 2.4, "spin_wave_stiffness_meV_Å2": 6.0, "exchange_stiffness_pJ_per_m": 0.02, "mean_spins_with_what_they_induce_μB": {"Rh": 1.0}, "chief_couplings": [{"pair": "Rh–Rh", "distance_Å": 5.25, "neighbours": 6, "J_meV": 0.01}, {"pair": "Rh–Rh", "distance_Å": 5.74, "neighbours": 6, "J_meV": 0.09}, {"pair": "Rh–Rh", "distance_Å": 7.78, "neighbours": 6, "J_meV": 0.0}, {"pair": "Rh–Rh", "distance_Å": 9.39, "neighbours": 12, "J_meV": 0.0}]}, "structure": {"cell": {"a": 5.253, "c": 14.627}, "sites": [["Ca", "3a", 0, 0, 0], ["Rh", "3b", 0, 0, 0.5], ["F", "18f", -0.0042, 0.2928, 0.4231]], "relaxed_in": "r²SCAN", "starting_structure": "a calculated one from the Materials Project"}, "ground_state": {"method": "r²SCAN", "program": "dft", "energy_above_hull_meV_per_atom": 0, "magnetic_order": "ferromagnetic", "kind_of_order_is_decided_in_this_method": false}, "notes_on_the_results": {"notes": ["They are fitted to E = −Σ J e·e over pairs of unit vectors, so a positive J favours parallel spins. There are 6 couplings, out to 9.4 Å, which take in those of longer bonds. Of the couplings, 1 is too small to tell from none, and taken as none. The fit misses the energies by 0.00 meV per spin, where those energies span 0.60 meV per spin.", "All of one atom's couplings add up to: Rh +0.65 meV.", "In the model this order is stable against every small turn, so no spiral, canting or other order lies lower.", "The magnons are from linear spin-wave theory without anisotropy. Their stiffness is the geometric mean of three principal values that run from 3.9 to 14 meV Å².", "The remaining notes are on the crystal's structure and ground state.", "Learned potentials relaxed some other structures of this formula and put them higher, and DFT didn't calculate them, so one may still be lower.", "The magnetic order is undecided, since the lowest states are too close to rank with confidence.", "The gap depends on the order: in r²SCAN and on the same k-points, another state, with opposed spins and no net moment, has a gap that is 0.12 eV wider.", "Without a U, the gap in r²SCAN of a compound with moments on an open d shell can be several times too narrow.", "The ground state leaves out spin–orbit coupling, which is strong on Rh, and can change or remove the moments, and with them the order and any gap."]}, "run_times": {"this_property": ["r²SCAN single point, 2 runs (16 atoms, 98 k-points, spin-polarised): 20 to 24 s each on 4 vCPUs (AMD EPYC).", "r²SCAN single point, 16 runs (spin-polarised): from 10 s (16 atoms, 80 k-points) to 95 s (32 atoms, 50 k-points) on 16 vCPUs, summing to 13 min.", "UppASD, classical Heisenberg Monte Carlo temperature scan with the model's ground state and spin waves (1 spin and 15 couplings per cell, supercells of some thousands of spins): 19 s on 16 vCPUs (Intel Xeon).", "Together these used 3.6 vCPU-hours."]}}